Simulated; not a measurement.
{"material": "amorphous Hf₅₈Si₂₄La₁₈ oxide", "nominal_atomic_percent": {"Hf": 19.93, "La": 6.19, "O": 65.64, "Si": 8.25}, "how_its_cells_were_made": "The learned potential PET-MAD-S 1.6 cooled 6 melts of about 99 atoms (starting temperature 4200 to 4500 K) at 93 to 99 K/ps, with its pressure corrected to DFT's, to 45% of their starting temperature, and then to 300 K in a few ps. VASP, in r²SCAN+rVV10 without spin, then relaxed each glass's atoms and volume at 0 K. Springs kept the hot anions from pairing. So fast a quench leaves more disorder than a real glass has, and the composition may really crystallise or unmix.", "cell": "Number 6 of 6. One cell's values scatter about the glass's.", "atoms_in_the_cell": {"Hf": 20, "La": 6, "O": 65, "Si": 8}, "structure": {"method": "A learned potential's quench, last relaxed in r²SCAN+rVV10 by our DFT code.", "cubic_cell_side_angstrom": 10.924, "positions_angstrom": {"Hf": [[5.39, 5.62, 8.54], [10.59, 4.66, 4.45], [7.08, 7.66, 10.53], [7.63, 3.74, 10.09], [5.39, 1.69, 8.35], [2.56, 4.77, 0.0], [1.49, 1.98, 7.98], [5.63, 2.31, 4.79], [7.6, 3.82, 2.73], [0.39, 10.42, 5.72], [5.2, 9.34, 2.23], [8.52, 5.66, 6.94], [1.91, 5.61, 7.8], [7.39, 9.44, 6.54], [2.03, 7.13, 3.94], [9.72, 7.95, 4.3], [2.96, 4.11, 5.17], [0.99, 2.84, 2.08], [2.79, 8.46, 0.53], [5.05, 9.66, 9.24]], "La": [[8.82, 2.01, 6.76], [0.94, 10.19, 2.61], [8.38, 0.25, 3.07], [10.57, 6.54, 1.08], [10.12, 8.4, 8.53], [4.54, 1.6, 1.28]], "O": [[7.51, 10.75, 5.12], [1.99, 6.78, 10.84], [2.4, 1.4, 2.82], [1.14, 0.99, 9.68], [5.99, 5.77, 3.08], [1.08, 4.57, 9.44], [7.68, 2.48, 4.23], [3.42, 10.08, 1.78], [3.47, 5.15, 9.1], [6.03, 10.56, 7.72], [1.55, 7.61, 8.11], [5.65, 3.02, 2.82], [9.69, 9.0, 2.62], [8.58, 4.09, 8.34], [10.46, 5.75, 8.03], [9.61, 9.17, 5.96], [3.5, 1.62, 7.96], [4.99, 0.58, 10.06], [6.38, 10.79, 1.82], [7.57, 7.93, 4.02], [7.64, 1.55, 9.34], [4.09, 7.46, 2.28], [8.69, 10.5, 7.95], [3.29, 5.42, 3.51], [1.55, 5.76, 5.56], [2.56, 2.85, 0.69], [9.19, 6.18, 5.14], [9.56, 3.95, 5.95], [0.77, 8.59, 4.66], [9.05, 7.59, 10.45], [4.92, 4.07, 5.27], [6.77, 7.83, 1.62], [10.6, 2.85, 8.44], [5.86, 8.22, 6.12], [3.43, 2.11, 5.15], [4.29, 5.12, 1.05], [2.97, 9.35, 9.57], [4.94, 8.77, 0.23], [1.16, 10.01, 7.64], [4.7, 0.47, 3.81], [5.69, 7.64, 8.98], [5.75, 3.53, 9.2], [6.39, 2.1, 6.65], [9.59, 4.54, 10.51], [7.63, 2.95, 1.01], [0.34, 1.31, 6.54], [6.6, 5.36, 7.06], [6.84, 5.66, 10.17], [0.05, 6.42, 3.44], [2.11, 3.76, 7.0], [0.06, 1.14, 1.2], [2.21, 10.66, 4.81], [3.73, 9.04, 7.3], [3.53, 7.99, 4.9], [8.27, 7.61, 7.55], [9.6, 10.81, 10.29], [9.83, 3.6, 2.92], [8.37, 5.83, 2.39], [7.21, 9.73, 9.97], [1.34, 3.53, 3.98], [1.58, 7.99, 2.15], [1.03, 4.71, 1.39], [10.43, 0.37, 4.16], [0.88, 9.71, 0.2], [3.94, 6.42, 7.02]], "Si": [[2.32, 9.02, 8.12], [3.15, 0.86, 4.18], [7.22, 6.88, 2.86], [10.32, 4.35, 9.03], [4.45, 5.87, 2.45], [8.19, 0.02, 9.45], [4.33, 7.85, 6.28], [0.23, 0.25, 10.73]]}}, "density": {"method": "The volume that VASP's r²SCAN+rVV10 gave after the learned potential's quench.", "known_error": "It was 4% from the measured density (root mean square) in 45 oxide glasses and dense films.", "g_per_cm3": 7.22}, "thermal_conductivity": {"method": "Calculated by the harmonic theory of Allen and Feldman, in r²SCAN+rVV10 without spin, by our plane-wave PAW DFT code. That relaxed the cell's atoms again at its volume, to 0.003 eV/Å, and found its force constants by perturbation theory, at 500 eV and Γ. They were interpolated to 4×4×4 wavevectors, with the long-ranged forces of the Born charges. A mode's diffusivity sums its couplings to the others by the heat flux, and we gave that sum's delta function a Gaussian's standard deviation of 1.1 meV, which is four spacings of the lower half of the modes. The modes have Bose–Einstein statistics, and the structure is frozen at every temperature. Anharmonicity, the long free paths of sound waves, any electrons' heat and a film's interfaces are left out.", "known_error": "It usually reads low, and it failed its check on films. For about 55 bulk oxide glasses at room temperature, it gave a median 0.8 of the measured value, and 0.65 to 1.1 for eight in ten. About a quarter of those were measured as diffusivities, which we multiplied by our own heat capacities. For 19 oxide and nitride films the median was 0.8 too, but that range was 0.5 to 1.6, and it predicted the changes between one laboratory's films no better than assuming none. In–Zn and In–Ga–Zn oxides read 0.45 to 0.75, and no oxide of Hf or Zr could be checked. Other temperatures are nearly unchecked, and the cold values can be much lower still, as Si₃N₄'s was at 100 K.", "cautions": ["Some of these results are doubtful; see the notes after them."], "at_300_k_w_per_m_k": 0.716, "along_x_y_and_z_at_300_k_w_per_m_k": [0.748, 0.71, 0.688], "by_temperature_w_per_m_k": {"100 K": 0.377, "150 K": 0.505, "200 K": 0.599, "250 K": 0.667, "300 K": 0.716, "400 K": 0.778, "500 K": 0.813, "600 K": 0.835}, "notes_on_the_results": {"cautions": ["In this cell, some interpolated modes away from Γ are imaginary, and are left out."]}}, "dielectric_response": {"method": "Perturbation theory in r²SCAN+rVV10 by our DFT code, on a shifted 2×2×2 mesh, with the ions' part from the harmonic modes at Γ. One soft mode can dominate that part in a cell.", "known_error": "These weren't themselves checked against measurements. In 356 oxide cells both constants were a median 2% above those of a method in VASP, whose static constant erred by about 25% against measured oxides. That one was 1.6 to 1.8 times too high for five of nine films with much La or Zr, and only 0.4 to 0.6 of the four highest measured constants, those of Nb₂O₅, SrTa₂O₆, LaLuO₃ and a bismuth borate.", "electronic_dielectric_constant": 3.84, "static_dielectric_constant": 19.3, "mean_born_charges_e": {"Hf": 4.82, "La": 4.2, "O": -2.3, "Si": 3.46}}, "run_times": ["r²SCAN+rVV10 relaxation, perturbation theory with a field and Allen–Feldman sums in our DFT code (99 atoms): 1,442 s on 16 vCPUs (AMD EPYC)."]}